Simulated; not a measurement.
{"formula": "CsPr(SO4)2", "space_group": "Pnna", "property": "lattice thermal conductivity", "of": {"temperature_K": 600}, "method": {"name": "the phonons' Boltzmann equation with three-phonon, four-phonon and isotope scattering, and wave-like tunnelling between branches, on forces from r²SCAN", "program": "Our DFT code, phono3py 4.13 and FourPhonon 1.3, with our own scripts for the force constants", "known_error": "In our tests near 300 K, some in PBEsol, crystals that were too anharmonic for this method or had imaginary modes came out at 0.3 to 4 times the measured value."}, "notes": ["An element's sites are numbered in the order in which the structure lists them.", "Wavevectors q are in the reciprocal axes of the conventional cell.", "Our tests of these vibrations against measurement had no crystal with a partly filled 4f shell in the core.", "The remaining notes are on the crystal's structure and ground state.", "Pr is calculated as trivalent, with its 4f electrons held in the core, so their moment and levels are left out. Its PAW file is pslibrary's, regenerated with an added f projector that was set by agreement with VASP.", "Pr's filled 4f level can really lie above the anions' bands, and narrow the gap greatly.", "The gap in r²SCAN is usually too narrow, unless a real 4f level lies inside it."], "caution": "Some of these results are doubtful; see the notes after them.", "values": {"conductivity_W_per_m_K": null}, "structure": {"cell": {"a": 9.636, "b": 14.142, "c": 5.493}, "sites": [["Cs", "4d", 0.0771, 0.25, 0.25], ["Pr", "4c", 0.25, 0, 0.6768], ["S", "8e", 0.0856, 0.5851, 0.2629], ["O", "8e", 0.0619, 0.1138, 0.776], ["O", "8e", 0.0956, 0.0166, 0.3033], ["O", "8e", 0.1523, 0.6025, 0.5008], ["O", "8e", 0.1576, 0.6387, 0.0672]], "relaxed_in": "r²SCAN", "starting_structure": "a measured one from the Crystallography Open Database"}, "ground_state": {"method": "r²SCAN", "program": "our DFT code", "energy_above_hull_meV_per_atom": 0, "magnetic_order_without_4f_moments": "none"}, "notes_on_the_results": {"notes": ["The conductivity isn't settled, since at 600 K the calculated widths of its phonons are on average 8.3% of their frequencies, and we trust this perturbation theory only up to 8%. Without four-phonon scattering, whose calculated rates are unsure once they are so high, the mean width would be 4.3%. The fitted force constants give no imaginary phonon.", "The solution itself came to 0.67 W/(m K), as a mean over directions. That and the figures below may be far off, and count as no values. In our tests, crystals that were too anharmonic mostly came out at 0.4 to 0.9 times their measured conductivities, but CuI at 4 times. The force constants were fitted to the forces in 36 randomly displaced supercells, with Born charges found by perturbation theory in our DFT code with r²SCAN.", "By direction, the solution came to 0.73 W/(m K) along a, 0.43 along b and 0.84 along c.", "The heat capacity is 2.30 MJ/(m³ K). In displacements as large as classical thermal motion's, the cubic forces are 20% of the harmonic ones. The strongest bonds set that figure, which says little of a loosely held atom. Over all the modes, most of which carry little heat, the phonons' widths are on average 8.3% of their frequencies, and would be 4.3% without four-phonon scattering. Four-phonon collisions make 24% of the scattering of those that carry the heat.", "Half of the heat is carried by phonons below 42 cm⁻¹, and nine tenths below 199, in a spectrum that reaches 1208 and whose widest gap runs from 653 to 982. Half is carried by free paths of over 3.7 nm, in modes that hold 0.99% of the heat capacity. Half is carried by phonons that are faster than 1.7 km/s, and half by those that live longer than 2.2 ps. These medians follow whichever modes still carry the heat, so more scattering can raise them.", "By frequency, in steps of 50 cm⁻¹ from zero, the shares of the heat are 68, 14, 5, 4, 2, 1, 0, 0, 0 and 2%, with 5% above 500. By branch, counted from the lowest at each wavevector, the first 6 carry 13, 20, 9, 4, 5 and 2%, and the other 138 together 47%.", "These are the 8 modes with the largest shares of the heat on this mesh of 105 wavevectors, each with its number of equivalent wavevectors, its frequency, speed and lifetime, and their joint share: branch 7 at q = (1/5, 1/3, 1/7), ×8, 49 cm⁻¹, 2.9 km/s, 2.8 ps, 5.0%; branch 2 at q = (0, 0, 1/7), ×2, 23 cm⁻¹, 2.6 km/s, 6.7 ps, 3.5%; branch 7 at q = (0, 1/3, 1/7), ×4, 41 cm⁻¹, 3.0 km/s, 2.8 ps, 3.2%; branch 3 at q = (0, 1/3, 0), ×2, 21 cm⁻¹, 2.6 km/s, 5.7 ps, 2.8%; branch 5 at q = (1/5, 1/3, 0), ×4, 33 cm⁻¹, 2.9 km/s, 2.9 ps, 2.8%; branch 2 at q = (0, 1/3, 1/7), ×4, 27 cm⁻¹, 2.3 km/s, 4.0 ps, 2.8%; branch 2 at q = (1/5, 1/3, 1/7), ×8, 27 cm⁻¹, 1.8 km/s, 3.6 ps, 2.5%; branch 7 at q = (1/5, 0, 1/7), ×4, 45 cm⁻¹, 3.1 km/s, 2.1 ps, 2.4%. The modes nearest Γ also stand for the longer waves that the mesh misses, so their shares, and those of the lowest frequencies, depend on the mesh. The four-phonon rates are sampled at random, so the lifetime and share of a mode that is scattered mostly that way can be far off.", "It would be 20% higher without four-phonon scattering, the same with one isotope of each element, and 1% lower by relaxation times, which treat every collision as resisting the flow. Tunnelling between modes gives 57% of it, or 0.38 W/(m K), which is left out of the shares of the heat above. Our own correction for the longest sound waves, which phono3py's mesh samples poorly, gives 6% of the conductivity. In grains of 100 nm, whose walls scatter every phonon, it is 0.65 W/(m K), or 97% as much. That includes 0.38 W/(m K) of tunnelling, which was calculated again with the walls' scattering added to the modes' widths. Of the heat in those grains, tunnelling aside, half is carried below 43 cm⁻¹ and nine tenths below 210, and the lowest three branches carry 41%. With tunnelling, the conductivity within such a grain is 0.72 W/(m K) along a, 0.42 along b and 0.81 along c. Tunnelling isn't calculated again for the mean values without four-phonon scattering and with one isotope of each element, but is held at 0.38 W/(m K).", "By the fitted force constants, the lowest optical mode at Γ is 31 cm⁻¹, with 31% of its kinetic energy on Pr, 29% on Cs, 29% on O (10% on O2 and 10% on O1) and 12% on S; and the lowest mode of the waves that double the cell, at q = (0, 1/2, 0), is 20 cm⁻¹, moving the atoms mostly along c, with 32% of its kinetic energy on Pr, 29% on O, 25% on Cs and 14% on S. Under 40 cm⁻¹ the fit can be off by tens of cm⁻¹, and can hide a weak instability. A mode can be low because its atoms are heavy, so these shares needn't show which atom is held most loosely.", "At 600 K its phonons are strongly damped. Heat then also shifts their frequencies, which is left out, and can change the value by a third or more. The 4f levels of Pr, which scatter phonons and hold heat in a real crystal, are left out.", "A separate calculation of its harmonic spectrum, by frozen waves, found no imaginary mode at its own wavevectors."]}, "run_times": {"this_property": ["Drawing of randomly displaced supercells: 5 s on 4 vCPUs (AMD EPYC).", "Our DFT code, r²SCAN single point, 40 runs: from 15 s (144 atoms, 2 k-points) to 74 s (240 atoms, 2 k-points) on 16 vCPUs, summing to 20 min.", "Our DFT code, r²SCAN DFPT permittivity and Born charges with their ground state (48 atoms, 16 k-points): 5.6 min on 16 vCPUs (AMD EPYC).", "phono3py and FourPhonon, phonon Boltzmann transport with three-phonon scattering and randomly sampled four-phonon processes, after a fit of force constants to given forces (48 atoms, 105 three-phonon q-points): 11 min on 16 vCPUs (Intel Xeon).", "Together these used 9.6 vCPU-hours."]}}